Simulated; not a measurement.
{"material": "amorphous Ca₀.₈Sc₀.₂O₁.₁ on GaN", "family": "amorphous insulators on GaN and silicon carbide", "design": {"channel": "GaN", "host": "Ca", "guest": "Sc", "share": 0.2, "nitrogen": 0}, "what": "one cell of amorphous Ca₀.₈Sc₀.₂O₁.₁", "formula": "Ca40Sc10O55", "method": "Quenched from the melt with the learned potential PET-MAD, which also gave the vibrations, and relaxed with its cell in r²SCAN (our DFT code). The gap with vibrations is from one snapshot, so its difference from the gap at rest is noisy. A gap is at Γ. It passes over one filled level for every 20 anions, and up to as many empty ones that are spread over fewer than ten atoms. Our DFT code is version 0.2.0, and VASP is version 6.6.1, in our patched build r10. PET-MAD gives forces in two ways, as the gradient of its energy and by a quicker direct prediction, which needn't agree with it. This cell was quenched with the gradient, and the glasses in the method's own check against measurements with the direct forces. The optical permittivity is from r²SCAN in VASP.", "check_against_measurements": {"summary": "Barriers for holes were compared with 18 photoemission values from three groups, mostly of simple oxides on GaN. A change of insulator within one group's values was 0.63 eV off, against 1.03 eV for predicting no change, but among the metal oxides alone it was hardly better than predicting no change. Barriers for electrons failed the same check (1.6 eV off, no better than no change), and oxynitrides, the interface's own dipole and the other properties are unchecked.", "properties": {"barrier for holes": {"bar": "missed, with an error in a change of 0.63 eV, where 0.5 was allowed and predicting no change gives 1.03", "least_change_taken_as_resolved": "0.65 eV"}}, "failed": {"barrier for electrons": "an error in a change of 1.63 eV, against a bar of 0.50 and 1.60 for predicting no change"}}, "known_limit": "Against 12 measured cases on GaN and SiC, ten of this method's conduction edges were within about 0.8 eV, as often high as low. MgO's was about 3 eV too low, and that of an oxide of Al and Ti 1.5 eV too high. So a change in the barrier for electrons between insulators was no better than predicting none.", "caveats": ["By our own rule, a cell is partly crystallised if its cations' strongest Bragg peak is over half a perfect crystal's. Glassy ones have 0.15 to 0.4 of it, and some lie between.", "The hybrid's gaps of these glasses can miss those of real films by about 2 eV either way. Silica's is 9.9 eV against a measured 8.9 (Afanas'ev and Stesmans, 2000), and MgO's barriers on GaN are 2.3 eV for holes and 0.1 for electrons, against a measured 1.2 and 2.8 (Supardan and colleagues, 2019)."], "quench_ps": 14.1, "partly_crystallised": false, "density_g_cm3": 3.01, "optical_permittivity_zz": 3.377, "gap_ev": {"r2scan": 3.627, "hse06": 4.571, "dielectric_dependent_pbe0": 5.698, "dielectric_dependent_pbe0_with_vibrations": 5.472}, "cations": {"Ca": {"anions_around": 5.225, "median_bond_angstrom": 2.337}, "Sc": {"anions_around": 4.8, "median_bond_angstrom": 2.04}}, "largest_force_left_ev_angstrom": 0.043, "structure_from_learned_potential": {"lattice_angstrom": [[11.794, 0.0, 0.0], [0.0, 11.794, 0.0], [0.0, 0.0, 11.794]], "sites_fractional": [["O", 0.2863, 0.8281, 0.8099], ["O", 0.1056, 0.3015, 0.1952], ["O", 0.4766, 0.9101, 0.6422], ["Sc", 0.9417, 0.298, 0.1597], ["O", 0.1264, 0.5776, 0.4267], ["O", 0.6852, 0.1402, 0.6209], ["Ca", 0.8351, 0.5393, 0.1439], ["Ca", 0.2587, 0.4841, 0.54], ["Ca", 0.4739, 0.1395, 0.265], ["O", 0.7229, 0.6059, 0.7491], ["Ca", 0.9092, 0.0366, 0.207], ["O", 0.5403, 0.8332, 0.0792], ["O", 0.3714, 0.2779, 0.1668], ["Ca", 0.5458, 0.2293, 0.718], ["Ca", 0.6948, 0.115, 0.4316], ["O", 0.219, 0.5752, 0.8983], ["Ca", 0.5865, 0.6473, 0.1209], ["Ca", 0.8922, 0.6965, 0.3597], ["O", 0.8074, 0.9793, 0.363], ["O", 0.2541, 0.8069, 0.0902], ["Ca", 0.4302, 0.199, 0.9987], ["Ca", 0.3613, 0.0027, 0.8143], ["Ca", 0.6273, 0.9901, 0.9987], ["Sc", 0.1727, 0.9418, 0.3512], ["O", 0.742, 0.9, 0.8626], ["O", 0.2214, 0.5229, 0.2037], ["Ca", 0.8762, 0.7782, 0.0332], ["O", 0.4058, 0.4645, 0.4132], ["O", 0.9511, 0.6869, 0.1771], ["O", 0.0212, 0.8319, 0.6582], ["Ca", 0.8622, 0.1954, 0.6648], ["O", 0.4554, 0.5439, 0.0335], ["O", 0.4288, 0.2272, 0.5491], ["O", 0.0337, 0.8704, 0.9488], ["Ca", 0.709, 0.468, 0.8931], ["O", 0.9448, 0.442, 0.2748], ["Ca", 0.4027, 0.4745, 0.8652], ["O", 0.9752, 0.1441, 0.8135], ["O", 0.5817, 0.1373, 0.1115], ["Ca", 0.353, 0.6595, 0.4129], ["O", 0.8208, 0.37, 0.0489], ["O", 0.243, 0.1119, 0.7225], ["O", 0.7727, 0.8704, 0.5886], ["Ca", 0.0139, 0.4809, 0.5564], ["Ca", 0.097, 0.0053, 0.6662], ["Ca", 0.6479, 0.734, 0.8702], ["Ca", 0.3542, 0.7061, 0.9613], ["O", 0.4742, 0.6588, 0.2728], ["Sc", 0.3882, 0.7666, 0.6879], ["O", 0.2579, 0.0694, 0.9935], ["Ca", 0.778, 0.4531, 0.6416], ["O", 0.2499, 0.7959, 0.3373], ["Ca", 0.2408, 0.2361, 0.5866], ["Ca", 0.3973, 0.8509, 0.2155], ["O", 0.7004, 0.7317, 0.3376], ["O", 0.314, 0.0351, 0.3023], ["Sc", 0.9018, 0.9345, 0.4959], ["Sc", 0.5133, 0.3462, 0.4597], ["O", 0.6698, 0.4946, 0.2487], ["O", 0.4743, 0.6724, 0.7972], ["Sc", 0.1145, 0.4776, 0.8117], ["Sc", 0.9145, 0.2776, 0.9149], ["Ca", 0.3944, 0.02, 0.5001], ["Ca", 0.1328, 0.7575, 0.5212], ["O", 0.602, 0.2611, 0.3471], ["O", 0.9303, 0.1622, 0.0492], ["O", 0.2099, 0.9655, 0.5144], ["O", 0.0134, 0.8474, 0.3988], ["Ca", 0.6525, 0.978, 0.7142], ["O", 0.5571, 0.4099, 0.7738], ["Ca", 0.2117, 0.4088, 0.0509], ["Ca", 0.1404, 0.6968, 0.2087], ["O", 0.528, 0.0875, 0.8508], ["Ca", 0.7864, 0.405, 0.386], ["O", 0.5199, 0.6823, 0.513], ["O", 0.2858, 0.6664, 0.5993], ["O", 0.8483, 0.2231, 0.28], ["Sc", 0.1609, 0.9351, 0.0432], ["Ca", 0.9905, 0.2268, 0.4203], ["O", 0.8616, 0.5846, 0.5145], ["O", 0.0581, 0.3645, 0.9307], ["Ca", 0.6805, 0.2848, 0.1709], ["O", 0.5507, 0.9835, 0.3729], ["Ca", 0.6166, 0.8398, 0.4892], ["O", 0.1435, 0.3391, 0.4467], ["O", 0.1, 0.9964, 0.1936], ["O", 0.6345, 0.4565, 0.507], ["O", 0.0144, 0.5841, 0.7314], ["O", 0.8875, 0.3331, 0.5332], ["Ca", 0.8984, 0.0056, 0.924], ["Ca", 0.1696, 0.2035, 0.8672], ["Ca", 0.2225, 0.1553, 0.1791], ["Ca", 0.8648, 0.7118, 0.6657], ["O", 0.7418, 0.6351, 0.0053], ["Ca", 0.6786, 0.8966, 0.2408], ["Sc", 0.5998, 0.6013, 0.3771], ["O", 0.3121, 0.3191, 0.9161], ["O", 0.9687, 0.0836, 0.5417], ["Sc", 0.1153, 0.4424, 0.3094], ["Ca", 0.5603, 0.5657, 0.6583], ["Ca", 0.1115, 0.7464, 0.8096], ["O", 0.1806, 0.3918, 0.6838], ["Ca", 0.4079, 0.4677, 0.2104], ["O", 0.7987, 0.9382, 0.0969], ["O", 0.8148, 0.3388, 0.7943]]}, "structure_after_r2scan": {"lattice_angstrom": [[11.736, -0.027, 0.142], [-0.027, 11.725, -0.284], [0.142, -0.284, 11.768]], "sites_fractional": [["O", 0.2953, 0.8269, 0.8164], ["O", 0.1091, 0.3171, 0.1774], ["O", 0.4639, 0.9119, 0.6317], ["Sc", 0.9423, 0.2971, 0.1617], ["O", 0.1143, 0.5893, 0.422], ["O", 0.6719, 0.1363, 0.6184], ["Ca", 0.8194, 0.5418, 0.1592], ["Ca", 0.2623, 0.4857, 0.5303], ["Ca", 0.4869, 0.1298, 0.2615], ["O", 0.7263, 0.6054, 0.7611], ["Ca", 0.9034, 0.0354, 0.1983], ["O", 0.5376, 0.8228, 0.0675], ["O", 0.3912, 0.2729, 0.1802], ["Ca", 0.5311, 0.2256, 0.7131], ["Ca", 0.7064, 0.1035, 0.4313], ["O", 0.2163, 0.5787, 0.8996], ["Ca", 0.5751, 0.6402, 0.122], ["Ca", 0.9123, 0.6645, 0.3677], ["O", 0.8053, 0.9589, 0.3495], ["O", 0.2528, 0.8141, 0.1116], ["Ca", 0.4322, 0.1974, 0.9989], ["Ca", 0.3551, 0.004, 0.8063], ["Ca", 0.6278, 0.9837, 0.9954], ["Sc", 0.1686, 0.9623, 0.3465], ["O", 0.7402, 0.8984, 0.8483], ["O", 0.2279, 0.5319, 0.2137], ["Ca", 0.8958, 0.7614, 0.0334], ["O", 0.4204, 0.4729, 0.4102], ["O", 0.9638, 0.6741, 0.1757], ["O", 0.0237, 0.8443, 0.6572], ["Ca", 0.8449, 0.1954, 0.6682], ["O", 0.4417, 0.5438, 0.0345], ["O", 0.4276, 0.2286, 0.5388], ["O", 0.0415, 0.8708, 0.9522], ["Ca", 0.7055, 0.4686, 0.8984], ["O", 0.9354, 0.4489, 0.2818], ["Ca", 0.3974, 0.4745, 0.8623], ["O", 0.9699, 0.1406, 0.8058], ["O", 0.5867, 0.1357, 0.1016], ["Ca", 0.3606, 0.6695, 0.4196], ["O", 0.8209, 0.3695, 0.0574], ["O", 0.2361, 0.1118, 0.7187], ["O", 0.7651, 0.8606, 0.5786], ["Ca", 0.0187, 0.4798, 0.5592], ["Ca", 0.0721, 0.029, 0.6597], ["Ca", 0.647, 0.7354, 0.8858], ["Ca", 0.355, 0.7156, 0.9661], ["O", 0.4879, 0.684, 0.2867], ["Sc", 0.3962, 0.7604, 0.6863], ["O", 0.2594, 0.0728, 0.9953], ["Ca", 0.7838, 0.454, 0.6481], ["O", 0.2697, 0.8295, 0.3855], ["Ca", 0.2389, 0.233, 0.5786], ["Ca", 0.406, 0.8597, 0.2276], ["O", 0.721, 0.6958, 0.3312], ["O", 0.3207, 0.0356, 0.2887], ["Sc", 0.8944, 0.9198, 0.4835], ["Sc", 0.5181, 0.3426, 0.4524], ["O", 0.637, 0.477, 0.2402], ["O", 0.4771, 0.6713, 0.8003], ["Sc", 0.1107, 0.4828, 0.8086], ["Sc", 0.9124, 0.2781, 0.9157], ["Ca", 0.3888, 0.0137, 0.4839], ["Ca", 0.1326, 0.7585, 0.5211], ["O", 0.6189, 0.2488, 0.3499], ["O", 0.9273, 0.1604, 0.0451], ["O", 0.165, 0.0741, 0.4783], ["O", 0.0269, 0.8422, 0.3906], ["Ca", 0.6436, 0.9741, 0.7086], ["O", 0.5578, 0.4072, 0.7743], ["Ca", 0.2037, 0.4366, 0.0433], ["Ca", 0.1425, 0.7058, 0.2299], ["O", 0.524, 0.0846, 0.847], ["Ca", 0.7927, 0.3808, 0.394], ["O", 0.519, 0.6784, 0.5289], ["O", 0.2783, 0.6693, 0.6035], ["O", 0.8654, 0.2155, 0.2883], ["Sc", 0.1658, 0.9392, 0.05], ["Ca", 0.0067, 0.206, 0.4297], ["O", 0.8667, 0.5828, 0.5302], ["O", 0.0563, 0.3678, 0.9231], ["Ca", 0.6731, 0.2886, 0.1675], ["O", 0.5486, 0.9677, 0.3606], ["Ca", 0.6126, 0.8304, 0.4781], ["O", 0.1445, 0.3494, 0.4381], ["O", 0.0974, 0.0125, 0.1976], ["O", 0.6404, 0.4515, 0.5065], ["O", 0.0136, 0.5921, 0.7359], ["O", 0.8949, 0.3273, 0.5402], ["Ca", 0.8994, 0.997, 0.9177], ["Ca", 0.1692, 0.2033, 0.8761], ["Ca", 0.2299, 0.1702, 0.1848], ["Ca", 0.8606, 0.7204, 0.6758], ["O", 0.7403, 0.6339, 0.0172], ["Ca", 0.69, 0.8618, 0.2326], ["Sc", 0.5991, 0.5862, 0.3796], ["O", 0.3121, 0.3203, 0.9254], ["O", 0.9272, 0.0748, 0.5392], ["Sc", 0.111, 0.447, 0.3058], ["Ca", 0.569, 0.5624, 0.6647], ["Ca", 0.1201, 0.7532, 0.8015], ["O", 0.1863, 0.4011, 0.6773], ["Ca", 0.4102, 0.4605, 0.2103], ["O", 0.7998, 0.9216, 0.087], ["O", 0.8149, 0.3422, 0.8004]]}, "run_times": ["r²SCAN and HSE06 on the channel's crystal in our DFT code (4 atoms): 11 s on 16 vCPUs (Intel Xeon).", "melt and quench of the insulator on the channel with PET-MAD, 10 runs (303 atoms): 678 to 3,423 s each on 16 vCPUs (AMD EPYC, Intel Xeon).", "r²SCAN relaxation of the stack in our DFT code, 10 runs (393 atoms): 610 to 967 s each on 16 vCPUs (AMD EPYC, Intel Xeon).", "melt, quench and vibrations of the glass with PET-MAD, on its energy's gradient, 6 runs (105 atoms): 3,314 to 3,418 s each on 4 vCPUs (AMD EPYC).", "r²SCAN relaxation of the glass in our DFT code, 6 runs (105 atoms): 95 to 389 s each on 16 vCPUs (AMD EPYC, Intel Xeon).", "levels of the glass in our DFT code, once with HSE06 and twice with dielectric-dependent PBE0, 6 runs (105 atoms): 252 to 461 s each on 16 vCPUs (AMD EPYC)."]}